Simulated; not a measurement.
{"formula": "HfTiFe4", "space_group": "P-3m1", "property": "magnetic ground state among collinear orders", "method": {"name": "r²SCAN", "program": "dft", "known_error": "On metals of V to Ni other than oxides and halides in our tests, it told rightly whether a magnet has a net moment or is an antiferromagnet in 82 of 96, made strong magnets' net moments 14% too large on average, and gave moments to 13 of 22 that have no magnetic order. Its competing phases and elements may have used any of our builds. Put on one zero, their energies agreed within 0.13 meV per atom in nine of ten, but about one magnetic run in fifty ended in another state."}, "notes": ["The moments are spins alone, and a site's is that within a sphere whose radius is about 0.4 of its atom's shortest bond.", "A label such as Fe1 counts that element's sites, in the structure's order.", "The values with spin–orbit coupling rest on a further run, with no atom moved and the spins started along c. All the others leave it out.", "Moments that are too large can reverse the polarisation's sign, as they do in iron.", "r²SCAN puts the magnetic metals Cr, Fe and Co too low in energy beside many of their compounds, so one that has been made can seem unstable, most of all where that element is among its competing phases.", "In our tests r²SCAN made most magnetic metals' net moments too large, a few by over half. A weak moment can be several times too large, and even a large one may not be real."], "caution": "Some of these results are doubtful; see the notes after them.", "values": {"magnetic_order": "ferrimagnetic", "kind_of_order_is_decided_in_this_method": true, "net_moment_μB_per_formula_unit": 7.08, "magnetisation_T": 0.99, "site_moments_μB": {"Hf": -0.54, "Ti": -1.1, "Fe1": 2.53, "Fe2": 2.59, "Fe3": 2.49}, "spin_polarisation_at_fermi_level_percent": -5, "with_spin_orbit": {"sizes_of_spin_moments_μB": {"Hf": 0.54, "Ti": 1.09, "Fe": 2.51}, "net_spin_moment_μB_per_formula_unit": 7.11}, "without_it_on_the_same_k_points": {"sizes_of_spin_moments_μB": {"Hf": 0.55, "Ti": 1.09, "Fe": 2.51}, "net_spin_moment_μB_per_formula_unit": 7.11}, "list_of_orders": [{"order": "the ground state's order (spins opposed in none of the Fe2–Fe3 pairs at 2.43 Å, none of the Fe3–Fe3 pairs at 2.43 Å, none of the Fe1–Fe3 pairs at 2.48 Å, all of the Fe3–Ti pairs at 2.78 Å and all of the Fe2–Ti pairs at 2.87 Å)", "energy_meV_per_magnetic_atom": 0}, {"order": "spins opposed in half of the Fe2–Fe3 pairs at 2.43 Å, none of the Fe3–Fe3 pairs at 2.43 Å, half of the Fe1–Fe3 pairs at 2.48 Å, none of the Fe3–Ti pairs at 2.78 Å and all of the Fe2–Ti pairs at 2.87 Å (0.7 μB on only half of the Ti)", "energy_meV_per_magnetic_atom": 142}, {"order": "spins opposed in all of the Fe2–Fe3 pairs at 2.43 Å, none of the Fe3–Fe3 pairs at 2.43 Å, none of the Fe1–Fe3 pairs at 2.48 Å, all of the Fe3–Ti pairs at 2.78 Å and none of the Fe2–Ti pairs at 2.87 Å (0.9 μB on Ti)", "energy_meV_per_magnetic_atom": 151}]}, "structure": {"cell": {"a": 4.92, "c": 7.974}, "sites": [["Hf", "2d", "1/3", "2/3", 0.0668], ["Ti", "2d", "1/3", "2/3", 0.445], ["Fe", "1a", 0, 0, 0], ["Fe", "1b", 0, 0, 0.5], ["Fe", "6i", 0.1683, 0.8317, 0.746]], "relaxed_in": "r²SCAN", "starting_structure": "a calculated one from the Materials Project"}, "ground_state": {"method": "r²SCAN", "program": "dft", "energy_above_hull_meV_per_atom": 15}, "notes_on_the_results": {"notes": ["By their coarse meshes of k-points, the list's energies can be several meV off.", "The polarisation is averaged over about 0.1 eV, and is negative since it favours the minority spin.", "The crystal lies 15 meV per atom above another structure of this formula, one built by analogy with a form of HfZrFe₄, in space group F-43m.", "This is the lowest state found from 82 collinear starts. The list's distances and energies, per Fe, are from rougher runs with fewer k-points, on the structure relaxed from parallel spins. Some spins of a parallel start turned over by themselves, so there is no relaxed parallel state to compare with. The list leaves out further states, from +158 up."]}}